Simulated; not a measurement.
{"formula": "TiIrPtZn", "space_group": "I-4m2", "property": "plasma frequency and Fermi velocity", "method": {"name": "r²SCAN", "program": "The DFT code and BoltzTraP2 26.3.1", "known_error": "In our tests on 28 metals, its plasma frequencies missed the measured ones by 13% in the median and were mostly too high, most of all in the magnets Fe and FeSn, at 1.7 and 2.6 times the measured."}, "notes": ["BoltzTraP2 interpolated the bands from 301 irreducible k-points. The sums over the Fermi surface are at 300 K, without spin–orbit coupling. The plasma frequency is Drude's, unscreened. All electrons are taken to have one mean free path λ, which isn't calculated. Correlations that make electrons heavier are left out."], "values": {"plasma_frequency_eV": 5.24, "rms_fermi_velocity_1e5_m_per_s": 6.92, "resistivity_times_mean_free_path_1e-16_ohm_m2": 12.8, "lowest_plasma_frequency_eV": 2.88, "highest_plasma_frequency_eV": 8.1, "resistivity_times_mean_free_path_along_best_axis_1e-16_ohm_m2": 5.47, "resistivity_times_mean_free_path_along_worst_axis_1e-16_ohm_m2": 38.7}, "structure": {"cell": {"a": 4.038, "c": 7.059}, "sites": [["Ti", "2a", 0, 0, 0], ["Ir", "2c", 0, 0.5, 0.25], ["Pt", "2d", 0, 0.5, 0.75], ["Zn", "2b", 0, 0, 0.5]], "relaxed_in": "r²SCAN", "starting_structure": "a calculated one from the Alexandria database"}, "ground_state": {"method": "r²SCAN", "program": "dft", "energy_above_hull_meV_per_atom": 4, "magnetic_order": "none"}, "notes_on_the_results": {"notes": ["The plasma frequency is 2.88 eV in the ab plane and 8.10 along c, with a root mean square of 5.24. On their own k-mesh, these sums have 0.32 states per eV and atom at the Fermi level.", "The resistivity times λ is 38.7 × 10⁻¹⁶ Ω m² in the ab plane and 5.47 along c, with a harmonic mean of 12.8."]}, "run_times": {"this_property": ["r²SCAN single point with band energies, 3 runs (4 atoms, 800 k-points): from 13 s (bands at 163 k-points) to 18 s (bands at 320 k-points) on 4 vCPUs (AMD EPYC), summing to 48 s.", "BoltzTraP2, band interpolation and Boltzmann transport, 2 runs (4 atoms, 3 bands): 8 s (163 irreducible k-points) and 8 s (301 irreducible k-points) on 4 vCPUs (AMD EPYC).", "Together these used 4.3 vCPU-minutes."]}}